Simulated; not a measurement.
{"material": "Fd-3m LuRh₂(111) on R-3m Ti₅Al₂C₃(0001)", "family": "joints between two conductors", "design": {"substrate": "Ti5Al2C3", "film": "LuRh2", "fit": 1}, "method": "One abrupt interface between two stoichiometric slabs in vacuum, at 0 K, with the film strained to the substrate. Indices are on the axes of each space group's standard setting. Each crystal was relaxed beforehand in r²SCAN+rVV10 in VASP. The learned potential PET-MAD ranked its faces and endings, and with D3 chose the arrangement, and but for magnetic metals and some other magnets set the film's thinning and inner displacements and each slab's far face, which DFT holds as they are. r²SCAN+rVV10 in our DFT code (PAW, 480 eV, dipole correction) relaxed up to 6 Å on each side of the interface, and the same atoms of each slab alone, for up to three pairs of endings. The values are those of the pair with the highest work of separation less the cost of its two cuts, which is the potential's less what the bare slabs gain in DFT.", "check_against_measurements": {"summary": "The works were compared with published values for 30 pairs. The 6 pairs of solid elements, whose values rest on estimated surface energies, were 0.27 J/m² off (root mean square), but the 24 of a metal on a carbide, nitride or boride, mostly measured as liquid drops and then raised by 28% (the median by which the solid metals' calculated surface energies exceed their liquids' measured surface tensions), were 1.3 J/m² too high on average, and their differences hardly beat predicting none (1.15 against 1.26 J/m²). The work functions of 41 faces, nearly all of elements, were 0.31 eV off, and 0.11 eV too low on average. Works between other compounds, and the distance, are unchecked. About a fifth of the library was added after this comparison: most of its magnets, ordered alloys and semimetals, every crystal of over 24 atoms, and those with Pr, Nd or a noble gas.", "properties": {"work of separation": {"bar": "missed, with an error in a change of 1.18 J/m², against a bar of 0.45 and 1.44 for predicting no change", "least_change_taken_as_resolved": "1.45 J/m²"}, "contact potential": {"bar": "missed, with an error in a change of 0.41 eV, against a bar of 0.30 and 0.82 for predicting no change", "least_change_taken_as_resolved": "0.45 eV"}}}, "known_limit": "Where our DFT code holds a lanthanide's 4f shell in the core, it uses pslibrary's PAW files with an added f projector. That projector was set by agreement with VASP, so a repeat in VASP isn't wholly independent.", "warnings": ["The 4f electrons of Lu are held in the core, as for a trivalent atom, by pslibrary's PAW files with an added f projector that was set by agreement with VASP.", "Nothing tests how far the two crystals would react in time, or whether this interface could be grown. Other faces, endings or oxygen contents can give very different values."], "substrate": {"formula": "Ti5Al2C3", "space_group": "R-3m", "lattice_lengths_A": [3.061, 3.061, 48.44], "face": "(0001)", "cells_in_the_ending": 1, "outer_planes_before_relaxing": "Ti, C at 1.1 Å, Ti at 2.4 Å", "on_the_relaxed_bare_face": "each element's outermost atom lies at a depth of 0.0 Å for Ti, 1.0 Å for C and 7.0 Å for Al", "bare_work_function_eV": 4.82}, "film": {"formula": "LuRh2", "space_group": "Fd-3m", "lattice_lengths_A": [7.389, 7.389, 7.389], "face": "(111)", "cells_in_the_ending": 1, "outer_planes_before_relaxing": "Rh₃, Lu at 1.6 Å, Rh at 2.1 Å, Lu at 2.7 Å", "on_the_relaxed_bare_face": "each element's outermost atom lies at a depth of 0.0 Å for Rh and 1.1 Å for Lu", "note": "The lattice lengths are the unstrained crystal's, and the bare levels the strained film's.", "bare_work_function_eV": 5.23}, "fit": "1 cell of LuRh₂(111) on 3 of Ti₅Al₂C₃(0001), with [1-10] along [10-10], in 24.3 Å² and 48 atoms; the film is strained by +1.5% and +1.5% in the plane and −0.9% along its normal", "values": {"work_of_separation_J_per_m2": 5.28, "shortest_distance_across_A": 2.62, "contact_potential_eV": 0.41}, "standard_errors": {}, "definitions": {"work_of_separation_J_per_m2": "The energy to part the interface into two relaxed slabs, with the film still strained.", "shortest_distance_across_A": "The shortest distance between an atom of the substrate and one of the film.", "contact_potential_eV": "The film's work function less the substrate's, on the bare faces that join."}, "search": ["the learned potential PET-MAD, with D3's dispersion, relaxed 72 placings of 9 pairs of endings, and has a work of separation of 5.72 J/m² for this one", "Ti₅Al₂C₃ ends, before relaxing and in one cell of its face, in Ti, C at 1.1 Å, Ti at 2.4 Å", "LuRh₂ ends, before relaxing and in one cell of its face, in Rh₃, Lu at 1.6 Å, Rh at 2.1 Å, Lu at 2.7 Å"], "other_endings": ["in the same DFT with Ti₅Al₂C₃ ending in Al, Ti at 2.3 Å, which ranks 0.83 J/m² behind: contact potential +0.85 eV and work of separation 4.48 J/m², with a bare work function of 4.38 eV for Ti₅Al₂C₃ and Rh–Al nearest across (its joined cell's furthest atom, of Rh, moved 0.35 Å)", "in the same DFT with Ti₅Al₂C₃ ending in Al, Ti at 2.3 Å, which ranks 0.84 J/m² behind: contact potential +0.94 eV and work of separation 4.43 J/m², with a bare work function of 4.29 eV for Ti₅Al₂C₃ and Rh–Al nearest across (its joined cell's furthest atom, of Rh, moved 0.36 Å)"], "bonding": "shortest distance across 2.62 Å (Rh–Ti, the film's atom first); contacts within 1.17 times their covalent radii and 0.7 Å of both atoms' shortest: Rh–Ti 37.0 per nm² at 2.62–3.30 Å, Lu–Ti 4.1 per nm² at 3.40 Å", "structure": {"cell_A": [[0.0, 5.302, 0.0], [-4.591, -2.651, 0.0], [0.0, 0.0, 40.32]], "symbols": "Al Ti C Ti Al Ti C Ti C Ti Al Ti C Ti Al Ti C Ti C Ti Al Ti C Ti Al Ti C Ti C Ti Lu Rh Lu Rh Rh Rh Lu Rh Lu Rh Rh Rh Lu Rh Lu Rh Rh Rh", "substrate_atoms": 30, "positions_from_the_learned_potential_A": [[-1.52, 0.88, 6.78], [-3.06, -0.0, 9.01], [-3.06, 1.77, 10.18], [-1.53, 0.88, 11.32], [-3.06, 0.0, 13.57], [-1.53, 0.88, 15.85], [-3.06, 1.77, 16.92], [-3.05, -0.0, 18.22], [-1.53, 0.85, 19.51], [-3.06, 1.77, 20.58], [-3.06, 3.53, 6.78], [-4.59, 2.65, 9.01], [-4.59, -0.88, 10.18], [-3.06, 3.53, 11.32], [-4.59, -2.65, 13.57], [-3.06, -1.77, 15.85], [-4.59, -0.89, 16.92], [-0.01, -0.0, 18.22], [-3.03, 3.55, 19.51], [-0.0, 1.77, 20.56], [-4.59, 0.88, 6.78], [-1.53, 2.65, 9.01], [-1.53, 4.42, 10.18], [-4.59, 0.88, 11.32], [-1.53, 2.65, 13.57], [-0.0, 3.53, 15.85], [-1.53, 4.42, 16.93], [-1.53, 2.66, 18.22], [-0.03, 3.55, 19.51], [-1.53, -0.88, 20.71], [-1.53, 4.41, 33.54], [-0.0, 1.75, 33.28], [-3.06, 1.75, 32.47], [-0.76, 3.07, 31.11], [-3.08, -0.89, 31.1], [-0.75, 0.45, 31.11], [-3.06, 1.76, 29.39], [-1.52, 4.41, 29.0], [-4.59, -0.89, 28.46], [-2.29, 0.43, 26.86], [-0.01, 4.42, 26.86], [-2.28, 3.1, 26.85], [-0.0, 1.77, 25.28], [-3.06, 1.77, 24.77], [-1.53, -0.88, 24.1], [-3.99, -2.29, 22.67], [-1.52, 1.95, 22.67], [-3.67, 0.34, 22.67]], "relaxed_positions_A": [[-1.52, 0.88, 6.78], [-3.06, -0.0, 9.01], [-3.06, 1.77, 10.18], [-1.53, 0.88, 11.32], [-3.06, 0.0, 13.57], [-1.53, 0.88, 15.85], [-3.06, 1.77, 16.93], [-3.06, 0.0, 18.22], [-1.53, 0.86, 19.51], [-3.06, 1.77, 20.58], [-3.06, 3.53, 6.78], [-4.59, 2.65, 9.01], [-4.59, -0.88, 10.18], [-3.06, 3.53, 11.32], [-4.59, -2.65, 13.57], [-3.06, -1.77, 15.85], [-4.59, -0.88, 16.93], [-0.01, -0.0, 18.22], [-3.04, 3.55, 19.51], [-0.0, 1.77, 20.56], [-4.59, 0.88, 6.78], [-1.53, 2.65, 9.01], [-1.53, 4.42, 10.18], [-4.59, 0.88, 11.32], [-1.53, 2.65, 13.57], [0.0, 3.53, 15.85], [-1.53, 4.42, 16.92], [-1.53, 2.66, 18.22], [-0.03, 3.55, 19.51], [-1.53, -0.88, 20.67], [-1.52, 4.43, 33.52], [0.0, 1.77, 33.27], [-3.05, 1.77, 32.46], [-0.75, 3.09, 31.1], [-3.07, -0.87, 31.09], [-0.74, 0.46, 31.09], [-3.05, 1.78, 29.38], [-1.52, 4.43, 28.99], [-4.58, -0.87, 28.45], [-2.29, 0.43, 26.85], [-0.01, 4.43, 26.85], [-2.28, 3.11, 26.85], [-0.0, 1.76, 25.27], [-3.05, 1.77, 24.8], [-1.53, -0.88, 24.07], [-3.89, -2.24, 22.7], [-1.52, 1.83, 22.71], [-3.77, 0.39, 22.71]], "largest_force_eV_per_A": 0.058}, "run_times": ["structure search with the learned potential PET-MAD and D3 (48 atoms): 171 s on 16 vCPUs (AMD EPYC).", "r²SCAN+rVV10 relaxation of a slab in our DFT code, 4 runs (18 to 48 atoms): 62 to 327 s each on 16 vCPUs (AMD EPYC).", "r²SCAN+rVV10 single point of a slab in our DFT code, 4 runs (18 to 48 atoms): 44 to 593 s each on 16 vCPUs (AMD EPYC, Intel Xeon).", "r²SCAN+rVV10 relaxation of a slab in our DFT code, 3 runs (30 atoms): 37 to 54 s each on 16 vCPUs (AMD EPYC).", "r²SCAN+rVV10 single point of a slab in our DFT code, 3 runs (30 atoms): 46 to 48 s each on 16 vCPUs (AMD EPYC, Intel Xeon)."]}